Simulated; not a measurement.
{"formula": "Sc3Si5", "space_group": "Fdd2", "property": "surface energy and work function", "of": {"face": "(0 3 1)", "terminations": ["half a plane of Si, with 2 Si at 0.47 Å beneath it as cut", "half a plane of Si, with 2 Si at 1.31 Å beneath it as cut"]}, "method": {"name": "r²SCAN on a slab", "program": "dft", "known_error": "In our r²SCAN tests, work functions were 0.2 eV too low on average and up to 0.7 (37 faces of 16 crystals), and five elements' mean surface energies within 21% of measurement; compounds' are untested."}, "notes": ["The surface stress is rough: in our test on one face of a metal, it went from 0.8 to 1.9 N/m with the mesh and the thickness.", "The cut leaves half of one plane on each side, and a face that ends in a whole plane can have very different values.", "The slab's two sides differ, so its energy and stress are their means, and any pair of numbers is in the order of the terminations.", "The slab is bare and stoichiometric. A learned potential (PET-OMat) chose its cut and starting positions, from which r²SCAN relaxed it, with its middle held. A reconstruction may have been missed, and no other thickness was tried."], "caution": "Some of these results are doubtful; see the notes after them.", "structure": {"cell": {"a": 5.33, "b": 15.997, "c": 12.754}, "sites": [["Sc", "8a", 0, 0, 0], ["Sc", "16b", 0.0137, 0.1691, 0.5058], ["Si", "8a", 0, 0, 0.448], ["Si", "16b", 0.0001, 0.1644, 0.0871], ["Si", "16b", 0.055, 0.183, 0.9036]], "relaxed_in": "r²SCAN", "starting_structure": "a calculated one from the Alexandria database", "slab": {"atoms": 80, "thickness_A": 12.3, "surface_cell": {"a": 5.33, "b": 20.74, "gamma": 90.0}}}, "values": {"mean_surface_energy_J_per_m2": 1.13, "work_function_eV": [4.26, 4.25], "mean_tensile_surface_stress_averaged_over_directions_N_per_m": 1.0, "outer_atoms_move_out_from_slab_middle_A": [{"Si": -0.02}, {"Si": -0.98}]}, "ground_state": {"method": "r²SCAN", "program": "dft", "energy_above_hull_meV_per_atom": 31, "magnetic_order": "none"}, "notes_on_the_results": {"notes": ["Relaxing forms new Si–Si bonds of 2.27 Å in place of severed ones.", "It moves Si atoms by up to 1.5 Å, so the values are of a face that has rearranged, and may no longer end as it was cut.", "The cut breaks 29.0 Sc–Si (2.73 to 3.19 Å), 5.4 Si–Si (2.38 to 2.41 Å) and 3.6 Sc–Sc (3.61 to 3.65 Å) bonds per nm², for the two new faces together.", "Another cut of this face gives 1.14 J/m², as the mean of its two sides."]}, "run_times": {"this_property": ["The learned potential PET-OMat, first guess at the structure, which DFT may not use (16 atoms): 12 s on 4 vCPUs (AMD EPYC).", "The learned potential PET-OMat, screening and relaxations of candidate slabs, 3 runs (at most 112 atoms): from 52 s (1 face) to 3.6 min (16 faces) on 16 vCPUs (Intel Xeon), summing to 5.6 min.", "r²SCAN relaxation in a fixed cell, 6 runs (cell with vacuum): from 58 s (32 atoms, 42 k-points, 5 steps) to 5.6 min (80 atoms, 18 k-points, 12 steps) on 16 vCPUs (AMD EPYC), summing to 16 min.", "r²SCAN single point, 10 runs: from 39 s (16 atoms, 864 k-points) to 2.9 min (80 atoms, 32 k-points, cell with vacuum) on 16 vCPUs (AMD EPYC), summing to 15 min.", "Together these used 9.7 vCPU-hours.", "These runs were for 6 cuts of its faces together."]}}